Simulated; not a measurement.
{"series": "Capture at the levels of B_Si–Ti_Si in β-Si₃N₄", "what_changes": "the charge", "about": "These values are gathered from the members' own records, and the series may have further members that aren't given here. A pair of members is compared in the methods that have both. The methods disagree on it if two put it in opposite orders, each by more than any stated margin, and it's otherwise too close to tell if one is within that margin. Signs are counted likewise. A percentage is null where the mean size is within the margin. Agreement between methods doesn't show that they're right.", "quantities": [{"quantity": "the level above the valence band, in eV", "methods_and_checks": ["DFT, in supercells of 120 to 224 sites, with the screened hybrid HSE06, r²SCAN with 1/ε∞ of exact exchange (DD-r²SCAN), the middle-range hybrid HISS and plain r²SCAN. Each has its own band edges and its own curves, along the line between the two charges' minima. A small v is a vacancy. HSE06's levels passed their lab check, missing 55 measured ones, mostly in Si, Ge and GaN, by 0.13 eV on average (10% of the gap), while HISS's and r²SCAN's failed it. HSE06's differences within a host missed by 0.14 eV, nearly their own mean size, its only three in oxides were about 0.4 eV too shallow, and no gate oxide or silicon nitride was checked."], "members": [{"member": "(0/-1)", "HSE06": 0.78, "DD-r²SCAN": 1.35, "HISS": 1.22, "r²SCAN": 0.32}, {"member": "(-1/-2)", "note": "Its own record has further notes.", "HSE06": 4.06, "DD-r²SCAN": 4.48, "HISS": 4.25, "r²SCAN": 3.66}], "agreement": {"margin": 0.03, "all methods": {"on_each_member's_sign": {"agree": 2, "disagree": 0}, "on_each_pair's_order": {"disagree": 0}}, "DD-r²SCAN against HSE06": {"on_each_member's_sign": {"agree": 2, "disagree": 0}, "on_each_pair's_order": {"disagree": 0}, "mean_difference": 0.495, "mean_absolute_difference_as_percent_of_the_mean_size": 20.5, "mean_absolute_difference_in_changes_between_members_as_percent_of_their_mean_size": 4.6}, "HISS against HSE06": {"on_each_member's_sign": {"agree": 2, "disagree": 0}, "on_each_pair's_order": {"disagree": 0}, "mean_difference": 0.315, "mean_absolute_difference_as_percent_of_the_mean_size": 13.0, "mean_absolute_difference_in_changes_between_members_as_percent_of_their_mean_size": 7.6}, "r²SCAN against HSE06": {"on_each_member's_sign": {"agree": 2, "disagree": 0}, "on_each_pair's_order": {"disagree": 0}, "mean_difference": -0.43, "mean_absolute_difference_as_percent_of_the_mean_size": 17.8, "mean_absolute_difference_in_changes_between_members_as_percent_of_their_mean_size": 1.8}}}, {"quantity": "the mean of the two charges' relaxation energies, in eV", "methods_and_checks": ["DFT, in supercells of 120 to 224 sites, with the screened hybrid HSE06, r²SCAN with 1/ε∞ of exact exchange (DD-r²SCAN), the middle-range hybrid HISS and plain r²SCAN. Each has its own band edges and its own curves, along the line between the two charges' minima. A small v is a vacancy. These missed their lab check: 20 in HSE06, mostly in GaN, were too large by 0.17 eV on average (53% of their mean), as an offset and not a factor, though changes within a host were good to 28%."], "members": [{"member": "(0/-1)", "note": "HSE06's and r²SCAN's rest on an extended curve.", "HSE06": 0.77, "DD-r²SCAN": 0.88, "HISS": 0.95}, {"member": "(-1/-2)", "note": "Its own record has further notes.", "HSE06": 0.76, "DD-r²SCAN": 0.81, "HISS": 0.84, "r²SCAN": 0.71}]}]}